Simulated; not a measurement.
{"formula": "V2GaN", "space_group": "R-3m", "property": "orbital make-up of the electronic states", "method": {"name": "r²SCAN, with Löwdin's projections of the states", "program": "our DFT code", "known_error": "In our tests on 61 crystals, our DFT code and VASP agreed within 0.05 eV on a centre and 1 point on a share nine times in ten, but another choice of orbitals often changes a share by 10 to 60% of itself, and typically moves a centre by 0.1 eV, or by 0.3 for an early metal's d and 0.7 for a metal's p."}, "notes": ["Our DFT code projects the states on free atoms' orbitals, made orthogonal by Löwdin's method, and our own script averages over energy, so counts and shares are approximate.", "A shell's centre is the mean energy of the middle 80% of its filled states, over all its element's atoms, and its marks are the means around their 10% and 90% points. Its count includes its share of the bonds, so a formally empty shell has one too.", "What a shell has below the lowest energy that is counted, as in the 2s bands of N, O and F, is left out, so its count can be short.", "Energies are from the Fermi level, and states are counted down to −12 eV, or −17 for Ga 4s. A shell may have gaps between its marks, so its centre is a mean and needn't be a level. Weight in a distant band can pull a mark far out, and the centre too.", "Densities of states are of both spins, and are converged to about 5%, except beside narrow peaks and in dips. Those at the Fermi level are averaged over about 0.1 eV, so beside a steep edge they take in its tail.", "The rest of the states lies in shells that aren't named, such as most elements' outer s, or in no orbital, as between the atoms. Most metals' empty p shells aren't projected on, so their neighbours' counts and shares take in part of that weight.", "The remaining notes are on the crystal's structure and ground state.", "r²SCAN can give a metal moments that are too large, or that the real one lacks, and can choose the wrong order."], "caution": "The crystal's structure or ground state is in some doubt; see the notes after the results.", "structure": {"cell": {"a": 2.927, "c": 19.321}, "sites": [["V", "6c", 0, 0, 0.2225], ["Ga", "3a", 0, 0, 0], ["N", "3b", 0, 0, 0.5]], "relaxed_in": "r²SCAN", "starting_structure": "a calculated one from the Alexandria database"}, "values": {"filled_shells": {"V 3d": {"electrons_per_atom": 3.7, "centre_eV": -2.51, "lower_mark_eV": -6.5, "upper_mark_eV": -0.4}, "Ga 4s": {"electrons_per_atom": 1.2, "centre_eV": -6.63, "lower_mark_eV": -9.8, "upper_mark_eV": -3.1}, "Ga 4p": {"electrons_per_atom": 2.3, "centre_eV": -3.49, "lower_mark_eV": -8.0, "upper_mark_eV": -1.2}, "N 2p": {"electrons_per_atom": 4.1, "centre_eV": -6.35, "lower_mark_eV": -7.6, "upper_mark_eV": -5.0}}, "states_at_the_fermi_level_per_eV_per_atom": 0.62, "mean_states_per_eV_per_atom_in_ranges_from_the_fermi_level": {"−1.5 to 0 eV": 0.58, "−0.3 to 0 eV": 0.57, "0 to 0.3 eV": 0.54, "0 to 1.5 eV": 0.76}, "shares_at_the_fermi_level_percent": {"V 3d": 86, "Ga 4p": 6, "N 2p": 3, "Ga 4s": 2, "the rest": 3}, "states_at_the_fermi_level_per_eV_per_atom_of_its_element": {"V 3d": 1.06, "Ga 4s": 0.045, "Ga 4p": 0.16, "N 2p": 0.079}}, "ground_state": {"method": "r²SCAN", "program": "our DFT code", "energy_above_hull_meV_per_atom": 46, "magnetic_order": "antiferromagnetic"}, "notes_on_the_results": {"notes": ["Within 1.5 eV of the Fermi level the density of states, per eV and atom and averaged over about 0.1 eV, is highest (1.10) at +0.55 eV. Within 1.5 eV of the Fermi level it is lowest (0.45) at −0.30 eV.", "The remaining notes are on the crystal's structure and ground state.", "Another structure of this formula, one from the Materials Project in space group P6_3/mmc, lies 39 meV per atom below the crystal."]}, "run_times": {"this_property": ["Our DFT code, r²SCAN single point with density of states (8 atoms, 14×14×14 k-mesh, 26×26×26 k-mesh for the density of states, spin-polarised): 1.8 min on 16 vCPUs (Intel Xeon)."]}}